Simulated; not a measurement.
{"formula": "HfTiS6", "space_group": "Pm", "property": "piezoelectric response", "method": {"name": "r²SCAN+rVV10, from the Berry phases and stresses of strained cells, the Born charges and the vibrations at Γ, at 0 K, with the response to a field in r²SCAN", "program": "dft", "known_error": "In our tests of r²SCAN on three crystals like wurtzite, d₃₃ was 2 to 20% from the measured one, and a soft crystal's coefficients, or those whose electrons' and atoms' parts largely cancel, can be much further off."}, "notes": ["The coefficients are the independent ones of one domain, in Voigt's notation, with x along a and y in the plane of a and b. e is for a held strain, and d for a free crystal. Both change sign in the inverted crystal.", "The values leave out spin–orbit coupling."], "caution": "The crystal's structure or ground state is in some doubt; see the notes after the results.", "values": {"largest_longitudinal_e_C_per_m2": 0.11, "largest_longitudinal_d_pC_per_N": 2.0, "largest_shear_d_pC_per_N": 2.2, "size_of_hydrostatic_d_pC_per_N": 1.5, "largest_longitudinal_g_mV_m_per_N": 36.1, "largest_thickness_coupling_k2_percent": 0.4, "largest_shear_thickness_coupling_k2_percent": 0.2, "largest_clamped_film_e31f_C_per_m2": 0.05, "largest_harvesting_figure_GPa": 0.05, "e_C_per_m2": {"e11": 0.02, "e12": 0.0, "e13": 0.01, "e15": 0.0, "e24": 0.05, "e26": 0.01, "e31": -0.03, "e32": 0.01, "e33": 0.11, "e35": 0.0}, "d_pC_per_N": {"d11": 0.1, "d12": 0.0, "d13": 0.1, "d15": -0.4, "d24": 2.2, "d26": 0.1, "d31": -0.4, "d32": -0.1, "d33": 2.0, "d35": -0.3}, "elastic_constants_GPa": {"C11": 115, "C12": 22.8, "C13": 10.9, "C22": 170, "C23": 17.6, "C33": 55.7, "C44": 20.8, "C55": 10.6, "C66": 35.5, "C15": -0.3, "C25": 0.5, "C35": 1.6, "C46": 1.0}}, "structure": {"cell": {"a": 5.057, "b": 3.504, "c": 8.9, "beta": 97.42}, "sites": [["Hf", "1a", 0, 0, 0], ["Ti", "1b", 0.4307, 0.5, 0.693], ["S", "1a", 0.1906, 0, 0.5274], ["S", "1a", 0.4762, 0, 0.8937], ["S", "1a", 0.5918, 0, 0.525], ["S", "1b", 0.2493, 0.5, 0.1775], ["S", "1b", 0.8384, 0.5, 0.1812], ["S", "1b", 0.952, 0.5, 0.7899]], "relaxed_in": "r²SCAN+rVV10", "starting_structure": "a calculated one from the Open Quantum Materials Database"}, "ground_state": {"method": "r²SCAN+rVV10", "program": "dft", "energy_above_hull_meV_per_atom": 11, "magnetic_order": "none"}, "notes_on_the_results": {"notes": ["The longitudinal e is largest in size along (x, y, z) = (0.02, 0.00, 1.00), at +0.11 C/m². Of that, +0.02 comes from the electrons with the atoms held, and +0.09 from the atoms' shifts, to which the vibration at 268 cm⁻¹ (81% S and 19% Hf, by kinetic energy) gives +0.14.", "A plate's most nearly longitudinal thickness vibration has a coupling k² of up to 0.4%, with the plate's normal along (x, y, z) = (0.00, 0.00, 1.00). Along it, the static permittivity with the cell held is 6.3, and the stiffness against stretching is 56 GPa. A shear thickness vibration's k² is up to 0.2%, with the normal along (x, y, z) = (−0.57, 0.00, 0.82). Its motion is along (x, y, z) = (0.61, 0.00, 0.79), with an e of 0.07 C/m² in size and a stiffness at zero field of 32.8 GPa. The static permittivity along that normal is 7.7.", "In a film that its substrate holds in the plane, the transverse coefficient e₃₁,f, which is the charge on its faces for a stretch in the plane, is up to 0.05 C/m² in size, with the film's normal along (x, y, z) = (−0.03, 0.00, 1.00). With that normal, e₃₁,f is −0.05 C/m² for a stretch along (x, y, z) = (1.00, 0.00, 0.03), against −0.02 for one across that. Of the −0.05, +0.02 comes from the electrons with the atoms held, and −0.07 from the atoms' shifts, to which the vibration at 573 cm⁻¹ (98% S, by kinetic energy) gives −0.16. The harvesting figure e₃₁,f²/ε is under 0.1 GPa.", "In size, the largest longitudinal d is 2.0 pC/N, along (x, y, z) = (−0.03, 0.00, 1.00). The largest voltage coefficient g of a plate with electrodes on its faces, which is d over the free crystal's permittivity, both along its normal, is 36.1 mV m/N, along (x, y, z) = (−0.02, 0.00, 1.00). The largest shear coefficient of any cut is 2.2 pC/N in size, with the field along b, and the shear in a plane that contains the field. The hydrostatic coefficient, which is the polarisation that an equal pressure on all sides gives, is 1.5 pC/N in size.", "The remaining notes are on the crystal's structure and ground state.", "At its size, the gap in r²SCAN+rVV10 is typically 20 to 40% too narrow, by our tests, and can be under half the real one."]}, "run_times": {"this_property": ["r²SCAN+rVV10 finite-difference Γ-point phonons with their ground state (8 atoms, 150 k-points): 95 s on 16 vCPUs (AMD EPYC).", "r²SCAN DFPT permittivity and Born charges with their ground state (8 atoms, 150 k-points, 702-point k-mesh for the density and further k-points of its own for the field's response): 65 s on 16 vCPUs (AMD EPYC).", "r²SCAN+rVV10 single point with Berry-phase polarisation, 9 runs (8 atoms, 585 k-points): 15 to 29 s each on 16 vCPUs, summing to 3.3 min.", "Together these used 95 vCPU-minutes."]}}